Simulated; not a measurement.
{"formula": "Sr2InMoO6", "space_group": "P2_1/c", "property": "infrared spectrum", "method": {"name": "r²SCAN+U (U = 2.7 eV on Mo), from the harmonic vibrations at Γ and the Born charges, with those charges from Berry phases, and with the electronic permittivity in HSE06", "program": "dft", "known_error": "In our tests of r²SCAN on 200 measured infrared and Raman lines of 41 crystals, half of the frequencies were within 1.6% and nine in ten within 7%, soft ones worst, but no intensity was compared with a measurement; none of those tests was on a magnet."}, "notes": ["In our tests HSE06's electronic permittivity was 5% below the measured one in MnO, and 7 to 25% below PBEsol+U's in four oxides.", "By symmetry, the optical modes are 12Ag + 12Bg, seen in Raman spectra alone; and 17Au + 16Bu, seen in infrared spectra alone.", "Only a few kinds of bond are examined in naming a mode's motion, so it may also stretch others.", "The lines are at their harmonic, transverse frequencies. Stability away from Γ wasn't calculated. Intensities are areas, averaged over directions and for a mole of the formula as it's written. A relative one has the largest as 100, and is null where symmetry forbids the line. Brackets give the direction of the field that is absorbed. Only the main shares of the kinetic energy are given.", "The remaining notes are on the crystal's structure and ground state.", "The gap in r²SCAN+U may be too narrow, but a U on Mo or W can also open a gap in a crystal that is really a metal.", "r²SCAN+U can choose the wrong magnetic order, or give one to a crystal that really has none.", "A U can give moments to a compound with one d electron that really has none, as it does the metal SrVO₃, and VO₂, whose ions really pair."], "structure": {"cell": {"a": 5.694, "b": 5.74, "c": 9.883, "beta": 124.66}, "sites": [["Sr", "4e", 0.2557, 0.0318, 0.7513], ["In", "2a", 0, 0, 0], ["Mo", "2d", 0.5, 0, 0.5], ["O", "4e", 0.189, 0.0196, 0.2585], ["O", "4e", 0.2663, 0.6988, 0.0321], ["O", "4e", 0.3343, 0.2213, 0.0402]], "relaxed_in": "r²SCAN+U (U = 2.7 eV on Mo)", "starting_structure": "a calculated one from the Alexandria database"}, "values": {"infrared_active_lines": 33, "strongest_line_cm-1": 583, "its_intensity_km_per_mol": 1591, "total_intensity_km_per_mol": 11102, "highest_polar_longitudinal_frequency_cm-1": 754, "lines": [{"frequency_cm-1": 97, "symmetry": "Au (∥ b)", "relative_intensity": 0, "raman_active": false, "kinetic_energy": "Sr 69%"}, {"frequency_cm-1": 99, "symmetry": "Ag", "relative_intensity": null, "raman_active": true, "kinetic_energy": "Sr 78%, O 22%"}, {"frequency_cm-1": 101, "symmetry": "Bu (⊥ b)", "relative_intensity": 2, "raman_active": false, "kinetic_energy": "Sr 77%"}, {"frequency_cm-1": 109, "symmetry": "Au (∥ b)", "relative_intensity": 4, "raman_active": false, "kinetic_energy": "Sr 73%"}, {"frequency_cm-1": 112, "symmetry": "Ag", "relative_intensity": null, "raman_active": true, "kinetic_energy": "Sr 54%, O 46%"}, {"frequency_cm-1": 114, "symmetry": "Bg", "relative_intensity": null, "raman_active": true, "kinetic_energy": "Sr 90%"}, {"frequency_cm-1": 115, "symmetry": "Bu (⊥ b)", "relative_intensity": 2, "raman_active": false, "kinetic_energy": "In 45%, Mo 33%, O 19%"}, {"frequency_cm-1": 126, "symmetry": "Au (∥ b)", "relative_intensity": 1, "raman_active": false, "kinetic_energy": "In 44%, Sr 26%, Mo 19%"}, {"frequency_cm-1": 137, "symmetry": "Bg", "relative_intensity": null, "raman_active": true, "kinetic_energy": "O 91%"}, {"frequency_cm-1": 137, "symmetry": "Ag", "relative_intensity": null, "raman_active": true, "kinetic_energy": "Sr 94%"}, {"frequency_cm-1": 137, "symmetry": "Bu (⊥ b)", "relative_intensity": 18, "raman_active": false, "kinetic_energy": "Sr 56%, O 23%"}, {"frequency_cm-1": 140, "symmetry": "Au (∥ b)", "relative_intensity": 2, "raman_active": false, "kinetic_energy": "In 50%, Mo 24%, Sr 18%"}, {"frequency_cm-1": 143, "symmetry": "Bg", "relative_intensity": null, "raman_active": true, "kinetic_energy": "Sr 82%, O 18%"}, {"frequency_cm-1": 149, "symmetry": "Au (∥ b)", "relative_intensity": 5, "raman_active": false, "kinetic_energy": "Sr 51%, In 27%"}, {"frequency_cm-1": 149, "symmetry": "Bg", "relative_intensity": null, "raman_active": true, "kinetic_energy": "Sr 66%, O 34%"}, {"frequency_cm-1": 153, "symmetry": "Bu (⊥ b)", "relative_intensity": 8, "raman_active": false, "kinetic_energy": "Sr 56%, In 18%"}, {"frequency_cm-1": 165, "symmetry": "Bg", "relative_intensity": null, "raman_active": true, "kinetic_energy": "O 59%, Sr 41%"}, {"frequency_cm-1": 172, "symmetry": "Ag", "relative_intensity": null, "raman_active": true, "kinetic_energy": "Sr 66%, O 34%"}, {"frequency_cm-1": 189, "symmetry": "Au (∥ b)", "relative_intensity": 22, "raman_active": false, "kinetic_energy": "O 54%, In 28%, Mo 18%"}, {"frequency_cm-1": 200, "symmetry": "Bu (⊥ b)", "relative_intensity": 47, "raman_active": false, "kinetic_energy": "O 49%, In 29%"}, {"frequency_cm-1": 211, "symmetry": "Au (∥ b)", "relative_intensity": 16, "raman_active": false, "kinetic_energy": "O 70%, In 21%"}, {"frequency_cm-1": 218, "symmetry": "Bu (⊥ b)", "relative_intensity": 35, "raman_active": false, "kinetic_energy": "In 50%, O 45%"}, {"frequency_cm-1": 219, "symmetry": "Au (∥ b)", "relative_intensity": 22, "raman_active": false, "kinetic_energy": "O 45%, In 38%, Mo 16%"}, {"frequency_cm-1": 225, "symmetry": "Bu (⊥ b)", "relative_intensity": 11, "raman_active": false, "kinetic_energy": "O 40%, In 35%, Mo 17%"}, {"frequency_cm-1": 225, "symmetry": "Ag", "relative_intensity": null, "raman_active": true, "kinetic_energy": "O 97%"}, {"frequency_cm-1": 239, "symmetry": "Au (∥ b)", "relative_intensity": 8, "raman_active": false, "kinetic_energy": "O 77%, Mo 16%"}, {"frequency_cm-1": 243, "symmetry": "Bu (⊥ b)", "relative_intensity": 15, "raman_active": false, "kinetic_energy": "O 79%"}, {"frequency_cm-1": 250, "symmetry": "Ag", "relative_intensity": null, "raman_active": true, "kinetic_energy": "O 96%"}, {"frequency_cm-1": 270, "symmetry": "Au (∥ b)", "relative_intensity": 0, "raman_active": false, "kinetic_energy": "O 44%, Mo 27%, In 16%"}, {"frequency_cm-1": 274, "symmetry": "Bu (⊥ b)", "relative_intensity": 4, "raman_active": false, "kinetic_energy": "O 58%, Mo 29%"}, {"frequency_cm-1": 276, "symmetry": "Bg", "relative_intensity": null, "raman_active": true, "kinetic_energy": "O 93%"}, {"frequency_cm-1": 290, "symmetry": "Ag", "relative_intensity": null, "raman_active": true, "kinetic_energy": "O 98%"}, {"frequency_cm-1": 301, "symmetry": "Au (∥ b)", "relative_intensity": 33, "raman_active": false, "kinetic_energy": "O 76%, Mo 22%"}, {"frequency_cm-1": 315, "symmetry": "Bu (⊥ b)", "relative_intensity": 31, "raman_active": false, "kinetic_energy": "Mo 47%, O 41%"}, {"frequency_cm-1": 322, "symmetry": "Bg", "relative_intensity": null, "raman_active": true, "kinetic_energy": "O 98%"}, {"frequency_cm-1": 325, "symmetry": "Au (∥ b)", "relative_intensity": 22, "raman_active": false, "kinetic_energy": "O 46%, Mo 40%"}, {"frequency_cm-1": 343, "symmetry": "Bu (⊥ b)", "relative_intensity": 57, "raman_active": false, "kinetic_energy": "O 61%, Mo 33%"}, {"frequency_cm-1": 353, "symmetry": "Bu (⊥ b)", "relative_intensity": 39, "raman_active": false, "kinetic_energy": "O 76%, Mo 20%"}, {"frequency_cm-1": 369, "symmetry": "Bu (⊥ b)", "relative_intensity": 2, "raman_active": false, "kinetic_energy": "O 66%, Mo 25%"}, {"frequency_cm-1": 380, "symmetry": "Bg", "relative_intensity": null, "raman_active": true, "kinetic_energy": "O 99%"}, {"frequency_cm-1": 389, "symmetry": "Au (∥ b)", "relative_intensity": 0, "raman_active": false, "kinetic_energy": "O 71%, Mo 21%"}, {"frequency_cm-1": 392, "symmetry": "Ag", "relative_intensity": null, "raman_active": true, "kinetic_energy": "O 100%"}, {"frequency_cm-1": 394, "symmetry": "Ag", "relative_intensity": null, "raman_active": true, "kinetic_energy": "O 100%"}, {"frequency_cm-1": 421, "symmetry": "Bg", "relative_intensity": null, "raman_active": true, "kinetic_energy": "O 100%"}, {"frequency_cm-1": 439, "symmetry": "Au (∥ b)", "relative_intensity": 4, "raman_active": false, "kinetic_energy": "O 77%, Mo 15%"}, {"frequency_cm-1": 533, "symmetry": "Bg", "relative_intensity": null, "raman_active": true, "kinetic_energy": "O 100%", "motion": "stretches Mo–O"}, {"frequency_cm-1": 533, "symmetry": "Ag", "relative_intensity": null, "raman_active": true, "kinetic_energy": "O 100%", "motion": "stretches Mo–O"}, {"frequency_cm-1": 541, "symmetry": "Ag", "relative_intensity": null, "raman_active": true, "kinetic_energy": "O 100%", "motion": "stretches Mo–O"}, {"frequency_cm-1": 550, "symmetry": "Bu (⊥ b)", "relative_intensity": 41, "raman_active": false, "kinetic_energy": "O 95%", "motion": "stretches Mo–O"}, {"frequency_cm-1": 552, "symmetry": "Au (∥ b)", "relative_intensity": 24, "raman_active": false, "kinetic_energy": "O 92%", "motion": "stretches Mo–O"}, {"frequency_cm-1": 567, "symmetry": "Bu (⊥ b)", "relative_intensity": 49, "raman_active": false, "kinetic_energy": "O 95%", "motion": "stretches Mo–O"}, {"frequency_cm-1": 569, "symmetry": "Au (∥ b)", "relative_intensity": 70, "raman_active": false, "kinetic_energy": "O 94%", "motion": "stretches Mo–O"}, {"frequency_cm-1": 579, "symmetry": "Au (∥ b)", "relative_intensity": 2, "raman_active": false, "kinetic_energy": "O 91%", "motion": "stretches Mo–O"}, {"frequency_cm-1": 583, "symmetry": "Bu (⊥ b)", "relative_intensity": 100, "raman_active": false, "kinetic_energy": "O 93%", "motion": "stretches Mo–O"}, {"frequency_cm-1": 690, "symmetry": "Bg", "relative_intensity": null, "raman_active": true, "kinetic_energy": "O 99%", "motion": "stretches Mo–O"}, {"frequency_cm-1": 767, "symmetry": "Bg", "relative_intensity": null, "raman_active": true, "kinetic_energy": "O 100%", "motion": "stretches Mo–O"}, {"frequency_cm-1": 784, "symmetry": "Ag", "relative_intensity": null, "raman_active": true, "kinetic_energy": "O 100%", "motion": "stretches Mo–O"}]}, "ground_state": {"method": "r²SCAN+U", "program": "dft", "energy_above_hull_meV_per_atom": 8, "magnetic_order": "ferromagnetic"}, "notes_on_the_results": {"notes": ["The Born charges, as means over directions and each element's atoms, are 2.51 for Sr, 4.18 for In, 6.42 for Mo and −2.60 for O. A line's dipole needn't follow from the mean Born charges, since their principal values run from −4.58 to −1.59 for O."]}, "run_times": {"this_property": ["r²SCAN+U finite-difference Γ-point phonons with their ground state (20 atoms, 96 k-points, spin-polarised): 21 min on 16 vCPUs (Intel Xeon).", "r²SCAN+U single point with Berry-phase polarisation, 31 runs (20 atoms, 245 k-points, spin-polarised): 20 s to 2.9 min each on 16 vCPUs, summing to 53 min.", "HSE06 single point (20 atoms, 36 k-points, spin-polarised): 4.8 min on 16 vCPUs (Intel Xeon).", "HSE06 DFPT permittivity and Born charges with their ground state (20 atoms, 36 k-points, further k-points of its own for the field's response, spin-polarised): 11 min on 32 vCPUs (Intel Xeon).", "Together these used 27 vCPU-hours."]}}